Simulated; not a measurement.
{"formula": "BaHfGeO5", "space_group": "C2/c", "property": "lattice thermal conductivity", "of": {"temperature_K": 300}, "method": {"name": "harmonic phonons by finite displacements in r²SCAN", "program": "Our DFT code for the forces and phonopy 4.13 for the interpolation, with our own scripts for the force constants and sums", "known_error": "In our tests of r²SCAN, 11 of 136 crystals with a measured structure had an imaginary mode, and in 7 crystals whose lowest mode was at 20i to 73i cm⁻¹, VASP's lay within 9 cm⁻¹ of it."}, "notes": ["Wavevectors q are in the reciprocal axes of the conventional cell.", "The values leave out spin–orbit coupling.", "The remaining notes are on the crystal's structure and ground state.", "The gap in r²SCAN is typically 20 to 30% too narrow, by our tests."], "values": {"conductivity_W_per_m_K": null}, "structure": {"cell": {"a": 7.142, "b": 9.547, "c": 7.619, "beta": 113.71}, "sites": [["Ba", "4e", 0, 0.3315, 0.25], ["Hf", "4a", 0, 0, 0], ["Ge", "4e", 0, 0.6875, 0.25], ["O", "4e", 0, 0.0649, 0.25], ["O", "8f", 0.0906, 0.206, 0.6108], ["O", "8f", 0.192, 0.425, 0.9054]], "relaxed_in": "r²SCAN", "starting_structure": "a calculated one from the Alexandria database"}, "ground_state": {"method": "r²SCAN", "program": "our DFT code", "energy_above_hull_meV_per_atom": 9, "magnetic_order": "none"}, "notes_on_the_results": {"notes": ["No conductivity was calculated, since the Boltzmann equation needs every phonon to be real.", "There are imaginary modes at 1 of the 7 wavevectors that were calculated. The lowest calculated mode is 13i cm⁻¹ at q = (0, 1/3, 0). It has 38% of its kinetic energy on Ba, 31% on Hf, 18% on O and 14% on Ge, and moves the atoms mostly along c. So the crystal would probably distort at 0 K, unless zero-point motion prevents it. Heat can make such a structure stable, which harmonic phonons can't show."]}, "run_times": {"this_property": ["Our DFT code, r²SCAN single point, 32 runs (16 atoms): from 19 s to 37 s (both of those: 4×4×4 k-mesh) on 4 vCPUs (AMD EPYC), summing to 14 min.", "Our DFT code, r²SCAN single point, 106 runs: from 13 s (32 atoms, 32 k-points) to 63 s (96 atoms, 12 k-points) on 16 vCPUs (AMD EPYC), summing to 40 min.", "Our DFT code, r²SCAN DFPT permittivity and Born charges with their ground state (16 atoms, 45 k-points, further k-points of its own for the field's response): 16 s on 16 vCPUs (AMD EPYC).", "phonopy, phonon spectrum and thermal properties from given force constants (16 atoms): 6 s on 4 vCPUs (AMD EPYC).", "phonopy, phonon density of states from given force constants (16 atoms): 3 s on 4 vCPUs (AMD EPYC).", "Together these used 12 vCPU-hours."]}}